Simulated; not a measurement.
{"formula": "Ga4Al5", "space_group": "Cmmm", "property": "pair of antisites", "of": {"defect": "Al and Ga on each other's sites", "charge": 0}, "method": {"name": "r²SCAN supercell, relaxed in a fixed cell", "program": "dft", "known_error": "It wasn't checked against measurement; in our tests larger cells changed it by up to 0.52 eV, and may change it by more where the two atoms aren't neighbours or leave their sites."}, "notes": ["Two nearby atoms of unlike elements, from among Al and Ga, were exchanged in a supercell of 54 atoms that repeats every 9.5 Å, and all atoms were relaxed in the fixed cell.", "An element's sites are numbered in the order in which the structure lists them."], "caution": "Some of these results are doubtful; see the notes after them.", "structure": {"cell": {"a": 8.683, "b": 12.533, "c": 2.8}, "sites": [["Ga", "8p", 0.1684, 0.3435, 0], ["Al", "2c", 0.5, 0, 0.5], ["Al", "4h", 0.1643, 0, 0.5], ["Al", "4i", 0, 0.1588, 0]], "relaxed_in": "r²SCAN", "starting_structure": "a calculated one from the Alexandria database"}, "values": {"energy_to_exchange_two_nearby_atoms_eV": -0.03}, "ground_state": {"method": "r²SCAN", "program": "dft", "energy_above_hull_meV_per_atom": 74, "magnetic_order": "none"}, "notes_on_the_results": {"notes": ["The cheapest pair is Al3–Ga (2.74 Å), whose exchange takes −0.03 eV. Since that is below zero, the crystal is lower with some atoms exchanged than in this order.", "The mean distance to the atoms that were nearest to each site goes from 2.81 to 2.81 Å with Ga on Al3's site (7 Al and 3 Ga, which end at 2.73 to 2.92 Å) and from 2.81 to 2.81 Å with Al on Ga's site (5 Ga and 5 Al, which end at 2.73 to 2.90 Å).", "A learned potential (PET-OMat) gave DFT its first guesses, and found no other low minimum by pushing the atoms around this pair, leaving aside any in which it goes back. Also relaxed: Al3–Ga (2.88 Å), 0.02 eV higher; Al1–Ga (2.82 Å), 0.23 eV higher; Al2–Ga (2.81 Å), 0.27 eV higher. Part of that comparison is only on the relaxation's coarser k-points.", "The remaining notes are on the crystal's structure and ground state.", "The crystal's relaxation began in space group C2/m with 9 atoms in the primitive cell, and ended within 0.03 Å of the higher symmetry of space group Cmmm."]}, "run_times": {"this_property": ["The learned potential PET-OMat, relaxations of a supercell with an antisite pair (54 atoms, 4 defect positions): 26 s on 16 vCPUs (AMD EPYC).", "r²SCAN relaxation in a fixed cell, 5 runs (54 atoms, 3×3×3 k-mesh): from 29 s (3 steps) to 72 s (4 steps) on 16 vCPUs, summing to 5.0 min.", "r²SCAN single point, 3 runs: from 39 s (9 atoms, 1,008 k-points) to 4.7 min (54 atoms, 168 k-points) on 16 vCPUs (Intel Xeon), summing to 9.7 min.", "r²SCAN single point (9 atoms, 162 k-points): 21 s on 4 vCPUs (Intel Xeon).", "Together these used 4.0 vCPU-hours.", "Its runs, timed or not, include those on the perfect crystal."]}}